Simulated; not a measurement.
{"formula": "RbBr2F11", "space_group": "I4/mcm", "property": "band gap", "method": {"name": "HSE06, without phonons or spin–orbit coupling, but for the values that name the coupling", "program": "dft"}, "notes": ["Coordinates of k are in the reciprocal axes of the conventional cell."], "structure": {"cell": {"a": 9.663, "c": 11.548}, "sites": [["Rb", "4a", 0, 0, 0.25], ["Br", "8h", 0.1598, 0.6598, 0], ["F", "4d", 0, 0.5, 0], ["F", "8h", 0.2876, 0.7876, 0], ["F", "32m", 0.0735, 0.2363, 0.3875]], "relaxed_in": "r²SCAN", "starting_structure": "a calculated one from the Alexandria database"}, "values": {"band_gap_eV": 4.46, "gap_type": "direct", "valence_top_at": "zone-boundary point k = (0, 0, 1)", "conduction_bottom_at": "zone-boundary point k = (0, 0, 1)", "least_direct_gap_eV": 4.46, "band_gap_with_spin_orbit_eV": 4.42}, "ground_state": {"method": "r²SCAN", "program": "dft", "energy_above_hull_meV_per_atom": 14, "band_gap_eV": 3.54, "magnetic_order": "none"}, "notes_on_the_results": {"notes": ["The gap with spin–orbit coupling is HSE06's, less the 0.04 eV that the coupling takes from the gap in r²SCAN on this structure.", "The remaining notes are on the crystal's structure and ground state.", "The crystal's relaxation began in space group Ibam with 28 atoms in the primitive cell, and ended within 0.03 Å of the higher symmetry of space group I4/mcm."], "on_the_method": {"known_error": "In our tests on ten ionic halides to which it gave 4 to 6 eV, HSE06 was 1.1 to 2.6 eV narrower than the measured band gap."}}, "run_times": {"this_property": ["HSE06 single point with band energies (28 atoms, 16 k-points, bands at 3 k-points): 40 s on 16 vCPUs (Intel Xeon).", "r²SCAN+SOC single point with band energies (28 atoms, 16 k-points, with a search for the band edges over many further k-points): 32 s on 16 vCPUs (Intel Xeon).", "Together these used 19 vCPU-minutes.", "Of these, the runs added for a study of the band edges with spin–orbit coupling (methods run: r²SCAN+SOC) used 8.5 vCPU-minutes.", "A calculation may also rest on runs that weren't added for it."]}}